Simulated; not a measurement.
{"formula": "Ca2Pd5Cu2In", "space_group": "P4/mbm", "property": "dilute substitutional solute", "of": {"solute": "Mn"}, "method": {"name": "r²SCAN supercell, relaxed in a fixed cell and corrected for its strain", "program": "dft", "known_error": "In pure non-magnetic metals, plain r²SCAN missed 22 measured heats of solution by 0.13 eV on average and up to 0.5, 32 changes of volume by 0.6 Å³ and up to 3.8, with transition metals' the worst, and 18 bindings with a vacancy by 0.07 eV and up to 0.2, and all three heats at saturation were 0.3 to 0.7 eV too high; no compound was checked."}, "notes": ["One atom of Mn took the place of one of In or Cu or Ca or Pd in a supercell of 60 atoms that repeats every 9.5 Å, and the atoms were relaxed in the fixed cell. Each of five unlike sites was calculated.", "An element's sites are numbered in the order in which the structure lists them."], "structure": {"cell": {"a": 9.48, "c": 3.837}, "sites": [["Ca", "4g", 0.1741, 0.6741, 0], ["Pd", "2c", 0, 0.5, 0.5], ["Pd", "8j", 0.0676, 0.2075, 0.5], ["Cu", "4g", 0.3768, 0.8768, 0], ["In", "2a", 0, 0, 0]], "relaxed_in": "r²SCAN", "starting_structure": "a calculated one from the Alexandria database"}, "values": {"replaces": "In", "heat_of_solution_from_its_element_eV": 0.0, "chemical_potential_of_the_replaced_atom_for_that_heat_from_its_element_eV": -0.93, "heat_of_solution_at_saturation_eV": 0.67, "change_of_volume_Å3_per_solute_atom": -3.5, "solute_moment_μB": 4.4}, "ground_state": {"method": "r²SCAN", "program": "dft", "energy_above_hull_meV_per_atom": 0, "magnetic_order": "none"}, "notes_on_the_results": {"notes": ["Its heat of solution on In is 0.00 eV, counted from antiferromagnetic δ-Mn (space group Im-3m, lower in r²SCAN than its usual form). That is for the growth of the host that favours the solute most, with a chemical potential, counted from the element at 0 K, of −0.93 eV for In, in equilibrium with elemental Cu, solid CaPd₂ from the Materials Project and solid Pd₂CuIn from OQMD. The heat would be 0.19 eV on Cu, 0.25 eV on Ca, 0.32 eV on Pd1 and 0.42 eV on Pd2, in the growth that favours each. So those differences needn't be site preferences. The Mn prefers the site of In to that of Cu by 0.22 eV where the host is grown poorest in In or Ca, the site of In to that of Cu by 0.11 eV where it is poorest in Cu, and the site of In to that of Cu by 0.09 eV where it is poorest in Pd. At saturation the heat on In is 0.67 eV, with chemical potentials, counted from the elements at 0 K, of −0.57 eV for Mn and −0.83 eV for In, in equilibrium with elemental Cu, solid CaPd₂ from the Materials Project and solid MnPd from the Materials Project. The higher the heat at saturation, the less dissolves.", "With the Mn on In, relaxing moves the nearest atoms: 8 Pd by 0.03 Å inwards. The Mn stays on the site, and as nearest neighbours has 8 Pd at 2.79 Å. By the cell's stress and the host's bulk modulus, each atom of Mn would shrink the crystal by 3.5 Å³, or 20% of a mean atom's volume. The Mn has a moment of 4.36 μB. A real solute's may fluctuate or be screened, which this calculation can't show, and its size and heat depend on it. The cell has a net moment of 4.87 μB, along the solute's.", "On Cu the Mn would change the volume by +5.3 Å³, has a moment of 4.02 μB, and has 6 Pd at 2.54 to 2.57 Å and 3 Ca at 2.83 to 2.96 Å. On Ca it would change the volume by −8.0 Å³, has a moment of 4.34 μB, and has 3 Cu at 2.60 to 2.70 Å and 10 Pd at 2.91 to 3.17 Å. On Pd1 it would change the volume by +2.4 Å³, has a moment of 3.95 μB, and has 4 Cu at 2.51 Å, 4 Pd at 2.75 Å and 4 Ca at 3.13 Å. On Pd2 it would change the volume by +2.8 Å³, has a moment of 4.08 μB, and has 2 Cu at 2.55 Å, 4 Pd at 2.77 to 2.94 Å and 2 In at 2.90 Å.", "No site between the atoms was calculated. Each cell was relaxed again after the Mn had been pushed 0.3 Å off its place, so that no symmetry could hold it. That gained no more than 0.02 eV. A lower form may still have been missed. Zero-point motion and the entropy of vibrations are left out."]}, "run_times": {"this_property": ["Choice of a supercell: 3 s on 16 vCPUs (AMD EPYC).", "r²SCAN single point, 13 runs: from 31 s (20 atoms, 450 k-points) to 15 min (60 atoms, 150 k-points, spin-polarised) on 16 vCPUs, summing to 57 min.", "r²SCAN relaxation in a fixed cell, 20 runs (60 atoms, 3×3×3 k-mesh): from 35 s (3 steps) to 8.5 min (spin-polarised, 5 steps) on 16 vCPUs, summing to 62 min.", "Together these used 32 vCPU-hours.", "Its runs, timed or not, include those on the perfect crystal, but not any shared ones behind its elements' energies and its competing phases."]}}